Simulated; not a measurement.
{"formula": "NaYTe4O10", "space_group": "P4_2/nbc", "property": "relaxed structure and ground state", "method": {"name": "HSE06", "program": "VASP 6.6.1", "in_general": "The crystal is relaxed with density functional theory in VASP, a plane-wave PAW code, using HSE06, a hybrid functional with a quarter of exact exchange at short range, with spin. DFT starts from a learned potential's guess (PET-MAD or PET-OMat) where that lies near the starting structure, and from the starting structure too where the guess goes far. A few collinear magnetic orders are tried wherever a moment survives, and the relaxation keeps the starting symmetry unless such an order lowers it. All this is at 0 K, for perfectly ordered crystals, without zero-point energy, spin–orbit coupling, a Hubbard U or long-range dispersion forces. VASP gives the energies, forces and stresses, and our own optimiser moves the atoms and the cell, with the stress corrected for the finite cutoff."}, "structure": {"origin_choice": 2, "cell": {"a": 8.979, "c": 13.357}, "sites": [["Na", "4c", 0.25, 0.25, 0.25], ["Y", "4a", 0.25, 0.25, 0], ["Te", "16k", 0.0328, 0.5572, 0.1199], ["O", "8j", 0.5439, 0.5439, 0.25], ["O", "16k", 0.0279, 0.1241, 0.9482], ["O", "16k", 0.0936, 0.1701, 0.3727]], "relaxed_in": "HSE06", "starting_structure": "a measured one from the Crystallography Open Database", "before_relaxation": {"space_group": "P4_2/nbc", "origin_choice": 2, "cell": {"a": 8.934, "c": 13.485}, "sites": [["Na", "4c", 0.25, 0.25, 0.25], ["Y", "4a", 0.25, 0.25, 0], ["Te", "16k", 0.0348, 0.5557, 0.1218], ["O", "8j", 0.5466, 0.5466, 0.25], ["O", "16k", 0.03, 0.1254, 0.9464], ["O", "16k", 0.0924, 0.1694, 0.3716]]}}, "values": {"volume_Å3_per_atom": 16.83, "density_g_per_cm3": 4.83, "formation_energy_eV_per_atom": -1.596, "magnetic_order": "none"}, "measured": ["Measured at 298 K: a = 8.934 Å and c = 13.485 Å (Kim et al., Inorganic Chemistry, 2014; COD 4341953). The relaxed volume is 0.1% larger. In the measured cell, the relaxed fractional coordinates put every atom within 0.04 Å of its measured place."], "notes_on_the_results": {"notes": ["Relaxed NaYTe₄O₁₀: space group P4_2/nbc, 64 atoms in the primitive cell, 16.83 Å³ per atom, 4.83 g/cm³", "Neighbours: Na has 6 O (4 at 2.27 and 2 at 2.62 Å). Y has 8 O (4 at 2.32 and 4 at 2.39 Å). Te has 4 O (3 at 1.85 to 1.96 and 1 at 2.43 Å) [TeO₃ trigonal pyramid]. O1 has 2 Te at 1.96 Å (137° apart) and 1 Na at 2.62 Å. O2 has 2 Te at 1.87 and 2.43 Å and 1 Y at 2.39 Å. O3 has 1 Te at 1.85 Å, 1 Na at 2.27 Å and 1 Y at 2.32 Å. The shortest Na–Y distance is 3.34 Å.", "Formation energy: −1.596 eV per atom, from bcc Na (space group Im-3m), hcp Y (space group P6_3/mmc, ferromagnetic in the lowest state that our search found in HSE06, unlike the real metal; the moments lower it by about 50 meV per atom), trigonal Te (space group P3_121) and O₂ molecules.", "Magnetism: no moments.", "r²SCAN had relaxed the crystal to 16.88 Å³ per atom.", "Band gap (HSE06): no result, since the search for the band edges couldn't be completed."]}, "run_times": {"this_calculation": ["The learned potential PET-MAD, first guess at the structure, which DFT may not use (64 atoms): 19 s on 4 vCPUs (AMD EPYC).", "The learned potential PET-OMat, finite-difference Hessian to precondition DFT's relaxation, 2 runs (64 atoms): 10 to 13 s each on 4 vCPUs.", "Our DFT code, r²SCAN relaxation (64 atoms, 36 k-points, 7 steps): 31 s on 16 vCPUs (AMD EPYC).", "Our DFT code, r²SCAN relaxation (64 atoms, 1 k-point, 7 steps): 48 s on 4 vCPUs (Intel Xeon)."]}}